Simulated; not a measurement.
{"formula": "KPu2Cl7", "space_group": "Cmmm", "property": "effective masses", "method": {"name": "r²SCAN+rVV10 without spin–orbit coupling or phonons, as the bare bands' conductivity masses, averaged over each edge's carriers at 300 K", "program": "The DFT code and BoltzTraP2 26.3.1"}, "notes": ["A carrier's mass is the harmonic mean over directions.", "The distance to the next band is the least at one k-point, among the states within 0.1 eV of the edge.", "The masses are averaged over magnetic domains.", "The moments are held in their order, which a real crystal may have lost at 300 K. Another order, even of nearly the same energy, can halve or double a heavy mass.", "Values are capped at 50 mₑ. A heavier mass is only rough, and the interpolation's noise can make it far too light.", "In reality an actinide's 5f bands are much changed by spin–orbit coupling and by correlation, which are left out, so the figures for any edge that is made of them are only a rough guide.", "The remaining notes are on the crystal's structure and ground state.", "A partly filled 5f shell has several states in r²SCAN, and a calculation can end in one that is up to 0.1 eV per atom above the lowest, with another gap and another ranking of the magnetic orders.", "r²SCAN puts the filled 5f levels of plutonium too high and the empty ones too low, so the real gap may be much wider than r²SCAN's, as it was by 1.5 to 2 eV in our tests of three dioxides.", "With spin–orbit coupling a gap in r²SCAN+rVV10 is usually too narrow, so it needn't be nearer the real one than the gap without.", "r²SCAN+rVV10 can choose the wrong magnetic order, or give one to a crystal that really has none."], "caution": "Some of these results are doubtful; see the notes after them.", "structure": {"cell": {"a": 8.643, "b": 13.801, "c": 5.372}, "sites": [["K", "2a", 0, 0, 0], ["Pu", "4j", 0, 0.3026, 0.5], ["Cl", "2c", 0.5, 0, 0.5], ["Cl", "4i", 0, 0.2861, 0], ["Cl", "8q", 0.1871, 0.1364, 0.5]], "relaxed_in": "r²SCAN+rVV10", "starting_structure": "a calculated one from the Alexandria database"}, "values": {"electron_mass_mₑ": 8.8, "electron_masses_by_direction_mₑ": {"along b": 4.1, "along a": 10, "along c": "over 50"}, "electron_density_of_states_mass_mₑ": 11, "effective_density_of_conduction_states_at_300_K_per_cm3": 9.1e+20, "distance_to_the_next_conduction_band_of_its_spin_eV": 0.05, "hole_mass_mₑ": 48, "hole_masses_by_direction_mₑ": {"along b": 22, "along a": "over 50", "along c": "over 50"}, "hole_density_of_states_mass_mₑ": 18, "effective_density_of_valence_states_at_300_K_per_cm3": 1.9e+21, "distance_to_the_next_valence_band_of_its_spin_eV": 0.0}, "ground_state": {"method": "r²SCAN+rVV10", "program": "dft", "energy_above_hull_meV_per_atom": 91, "magnetic_order": "antiferromagnetic"}, "notes_on_the_results": {"notes": ["Electrons: 4.13 mₑ along b, 10.5 along a and 530 along c, with a harmonic mean of 8.84. Their density-of-states mass, with all bands and valleys, is 11.0 mₑ. At the edge's own wavevector, the next band of its spin lies 0.16 eV higher. Among the states within 0.1 eV of the edge, that vertical distance falls to about 0.05 eV.", "Holes: 22.4 mₑ along b, 57 along a and 11000 along c, with a harmonic mean of 48.3. Their density-of-states mass, with all bands and valleys, is 18.1 mₑ. At the edge's own wavevector, the next band of its spin lies 0.06 eV lower. Among the states within 0.1 eV of the edge, that vertical distance falls to zero.", "The gap of these bands, 0.98 eV, is well under HSE06's, 3.48, so their edges may be other states than the real ones, or have other shapes.", "The magnetic cell is twice as large as the crystal's primitive cell. That folds the bands, so the next band can be the same one, brought from another wavevector.", "The remaining notes are on the crystal's structure and ground state.", "The ground state's moments on plutonium are the spins alone, without the orbital moments that spin–orbit coupling brings. The real moments on plutonium, and their order, may be quite different, or they may vanish."], "on_the_method": {"known_error": "We have no test on magnets or on bands as narrow as its electrons' and holes', whose masses depend strongly on the functional, and whose real carriers often hop as small polarons."}}, "run_times": {"this_property": ["r²SCAN+rVV10 single point with band energies, 5 runs (20 atoms, 96 k-points, spin-polarised): from 2.2 min (bands at 1 k-point) to 6.2 min (bands at 320 k-points) on 16 vCPUs (Intel Xeon), summing to 23 min.", "BoltzTraP2, band interpolation and Boltzmann transport (20 atoms, 20 bands, 160 irreducible k-points): 5 s on 4 vCPUs (Intel Xeon).", "Together these used 6.1 vCPU-hours."]}}